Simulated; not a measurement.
{"formula": "TiNb2B2", "space_group": "P4/mbm", "property": "phonon-limited electrical resistivity", "method": {"name": "Harmonic phonons and their coupling to the electrons by linear response in r²SCAN, without spin–orbit coupling, and then the Boltzmann equation, whose result our own script scales to the converged plasma energy", "program": "dft", "known_error": "In our tests it gave 0.35 to 1.6 times the measured resistivities of 37 compounds, and typically 0.85 times."}, "notes": ["The mesh of phonons stands for a supercell 12 Å wide. The electrons' smearing of 0.4 eV, with which the phonons were calculated, can hide a weak charge-density wave. For the sums over the Fermi surface, the phonons and their coupling were interpolated onto a much denser mesh.", "The resistivity that is given without an axis is the inverse of the conductivity's mean over directions, the mean free path is a mean too, and the plasma energy a root mean square.", "Spin fluctuations are left out, and if they are strong here they would add to the resistivity.", "In our tests on 20 superconductors, λ in r²SCAN was typically 1.5 times the value inferred from experiment."], "caution": "Some of these results are doubtful; see the notes after them.", "structure": {"cell": {"a": 6.122, "c": 3.277}, "sites": [["Ti", "2a", 0, 0, 0], ["Nb", "4h", 0.179, 0.679, 0.5], ["B", "4g", 0.3944, 0.8944, 0]], "relaxed_in": "r²SCAN", "starting_structure": "a calculated one from the Open Quantum Materials Database"}, "values": {"resistivity_300K_microohm_cm": 22, "resistivity_by_axis_300K_microohm_cm": {"a": 22, "c": 21}, "resistivity_rise_300K_percent_per_K": 0.42, "resistivity_77K_microohm_cm": 1.7, "resistivity_of_8nm_wire_along_best_of_three_axes_300K_microohm_cm": 31, "current_weighted_mean_free_path_300K_nm": 5.4, "drude_lifetime_300K_fs": 11, "electronic_thermal_conductivity_by_wiedemann_franz_300K_W_per_m_K": 33, "plasma_energy_eV": 4.5, "plasma_energy_by_axis_eV": {"a": 4.3, "c": 4.8}, "root_mean_square_fermi_speed_1e6_m_per_s": 0.39, "states_of_both_spins_at_fermi_level_per_eV_per_atom": 0.61, "electron_phonon_coupling_lambda": 0.41, "transport_electron_phonon_coupling": 0.43, "phonon_energy_below_which_half_of_the_transport_coupling_lies_meV": 27, "phonon_energy_below_which_half_of_the_resistivity_at_77K_lies_meV": 25}, "ground_state": {"method": "r²SCAN", "program": "dft", "energy_above_hull_meV_per_atom": 0, "magnetic_order": "none"}, "notes_on_the_results": {"notes": ["In μΩ cm, the resistivity is 1207 times the transport coupling, λ_tr, over the square of the plasma energy in eV, times 0.86 for how fully 300 K excites the phonons, and times 0.99 for the rest: the current favours the states that scatter least, and the bands change within kT of the Fermi level. The rise with temperature and the value at 77 K are by Ziman's formula, which at 77 K lay 10 to 80% above the full Boltzmann equation in our tests.", "The wire is a square one along c, the best of three directions at right angles, whose walls scatter every electron diffusely. Wires in other directions may differ: in our two tests on cubic metals, they gave up to 7% more in NiAl, and about twice as much in ReO₃.", "The mean free path isn't scaled to the converged plasma energy, and its convergence with the mesh for the Fermi surface wasn't checked. With an eighth of the points on the mesh for the Fermi surface, the resistivity comes out within 1%, and the wire's differs by under 1%. The full mesh's density of states is within 3% of the converged one. The phonons' own mesh wasn't refined. At q = (0, 0, 0.5), q = (0.5, 0, 0) and q = (0.5, 0.5, 0.5) in the reciprocal axes of the cell that is given, where a distortion would double the primitive cell, the phonons are merely interpolated, so an instability there could be missed."]}, "run_times": {"this_property": ["r²SCAN single point, 2 runs (10 atoms): 5 s (72 k-points) and 15 s (704 k-points) on 4 vCPUs (Intel Xeon 6975P-C).", "r²SCAN relaxation (10 atoms, 300 k-points, 4 steps): 7 s on 4 vCPUs (Intel Xeon 6975P-C).", "r²SCAN DFPT electron–phonon coupling with its ground state, Boltzmann resistivity and Eliashberg equations (10 atoms, 324 k-points, 12-point q-mesh, 6,144-point fine k- and q-mesh): 47 min on 60 vCPUs (AMD EPYC).", "Together these used 47 vCPU-hours."]}}